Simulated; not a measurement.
{"formula": "Ba4Rh3ZrO12", "space_group": "R-3m", "property": "relaxed structure and formation energy", "method": {"name": "r²SCAN", "program": "dft", "known_error": "On oxides and halides in our tests, it missed measured formation enthalpies by 0.07 eV per atom and volumes by 1% on average. Its competing phases and elements may have used any of our builds. Put on one zero, their energies agreed within 0.13 meV per atom in nine of ten, but about one magnetic run in fifty ended in another state."}, "notes": ["A learned potential took the relaxation's first steps, and DFT finished it. No distortion of lower symmetry was looked for, except any that an order of spins or orbitals brings, so the crystal may be unstable against one.", "The hull is built from a list of measured and predicted phases of these elements, in the same method. Most of those were relaxed by a learned potential and then loosely by DFT, which in a few left the potential's cell as it was.", "In our tests the cohesive energies of 22 transition metals missed by 0.4 eV per atom on average, and a compound carries its elements' errors in proportion.", "The states at the Fermi level are averaged over about 0.1 eV.", "A label such as Ba1 counts that element's sites, in the structure's order.", "The formation energy is relative to bcc Ba, fcc Rh, ω-Zr (lower in r²SCAN than its usual form) and O₂ molecules.", "Our list of phases has no other structure of this formula, so none was compared.", "Without a U, r²SCAN can turn an insulating oxide or halide with moments into a metal.", "The calculation leaves out spin–orbit coupling, which is strong on Rh, and can change or remove the moments, and with them the order and any gap.", "r²SCAN can give a metal moments that are too large, or that the real one lacks, and can choose the wrong order."], "values": {"formation_energy_eV_per_atom": -2.316, "energy_above_hull_meV_per_atom": 0, "cohesive_energy_eV_per_atom": 5.53, "band_gap_eV": 0.0, "states_at_fermi_level_per_eV_per_atom": 0.34, "unenhanced_sommerfeld_coefficient_mJ_per_K2_per_mol_of_atoms": 0.81, "density_g_per_cm3": 6.79, "volume_Å3_per_atom": 13.96, "magnetic_order": "antiferromagnetic", "kind_of_order_is_decided_in_this_method": true, "net_moment_μB_per_formula_unit": 0.0, "dimensions_of_bonding": 3, "is_polar": false, "nearest_neighbours_Å": {"Rh–O": 1.98, "Zr–O": 2.08, "Ba–O": 2.83}, "neighbours": {"Ba1": "12 O (3 at 2.83, 6 at 2.91 and 3 at 3.01 Å) [BaO₁₂ cuboctahedron]", "Ba2": "12 O (6 at 2.91, 3 at 2.92 and 3 at 3.04 Å) [BaO₁₂ anticuboctahedron]", "Rh1": "6 O at 2.00 Å and 2 Rh at 2.49 Å [RhO₆ octahedron, angles 86 to 94°]", "Rh2": "6 O (3 at 1.98 and 3 at 2.02 Å) and 1 Rh at 2.49 Å [RhO₆ octahedron, angles 85 to 92°]", "Zr": "6 O at 2.08 Å [ZrO₆ octahedron]", "O1": "2 Rh at 2.00 and 2.02 Å (77° apart) and 4 Ba (1 at 2.83, 2 at 2.91 and 1 at 2.92 Å)", "O2": "1 Rh at 1.98 Å, 1 Zr at 2.08 Å (Rh–O–Zr 179°) and 4 Ba (2 at 2.91, 1 at 3.01 and 1 at 3.04 Å)"}, "shortest_distances_of_other_pairs_Å": {"Ba–Rh": 3.48, "Ba–Zr": 3.61, "Ba–Ba": 3.99}, "lowest_mixture_of_other_formulas": [{"formula": "Ba3Rh2ZrO9", "space_group": "P6_3/mmc", "share_of_atoms": 0.75, "formation_energy_eV_per_atom": -2.466, "structure_is_by_analogy": true}, {"formula": "BaRhO3", "space_group": "Pnma", "share_of_atoms": 0.25, "formation_energy_eV_per_atom": -1.864, "structure_is_from": "our own calculations"}], "energy_above_that_mixture_meV_per_atom": -1}, "structure": {"cell": {"a": 5.806, "c": 28.685}, "sites": [["Ba", "6c", 0, 0, 0.2134], ["Ba", "6c", 0, 0, 0.3711], ["Rh", "3a", 0, 0, 0], ["Rh", "6c", 0, 0, 0.0869], ["Zr", "3b", 0, 0, 0.5], ["O", "18h", 0.1569, 0.8431, 0.9569], ["O", "18h", 0.1635, 0.8365, 0.1255]], "relaxed_in": "r²SCAN", "before_relaxation": {"source": "a guess, made by putting other elements into another crystal's structure, and relaxing or resizing it with learned potentials", "space_group": "R-3m", "cell": {"a": 5.808, "c": 28.684}, "sites": [["Ba", "6c", 0, 0, 0.2136], ["Ba", "6c", 0, 0, 0.3709], ["Rh", "3a", 0, 0, 0], ["Rh", "6c", 0, 0, 0.0871], ["Zr", "3b", 0, 0, 0.5], ["O", "18h", 0.1567, 0.8433, 0.9571], ["O", "18h", 0.1645, 0.8355, 0.1251]]}}, "notes_on_the_results": {"notes": ["Through its 12 O, Ba1 shares faces with 7 Ba, 4 Rh and 3 Zr, and corners with 9 Ba and 3 Rh. Through its 12 O, Ba2 shares faces with 7 Ba, 6 Rh and 1 Zr, and corners with 9 Ba and 3 Rh. Through its 6 O, Rh1 shares faces with 6 Ba and 2 Rh, and corners with 6 Ba. Through its 6 O, Rh2 shares faces with 7 Ba and 1 Rh, and corners with 3 Ba and 3 Zr. Through its 6 O, Zr shares faces with 8 Ba, and corners with 6 Rh.", "The relaxed crystal is itself among the listed phases, one built by analogy with a form of Ba₄ZrRu₃O₁₂.", "Its Fermi level lies about 0.4 eV below a gap of about 1.8 eV, with 6 holes between them for every 40 atoms."]}, "run_times": {"relaxation_and_ground_state": ["The learned potential PET-MAD, first guess at the structure, which DFT may not use (20 atoms): 12 s on 4 vCPUs (AMD EPYC).", "r²SCAN single point, 8 runs (20 atoms): from 8 s (108 k-points, light settings) to 31 s (108 k-points, spin-polarised, light settings) on 4 vCPUs (AMD EPYC), summing to 2.3 min.", "r²SCAN single point, 14 runs (spin-polarised): from 9 s (20 atoms, 128 k-points, light settings) to 42 s (40 atoms, 196 k-points) on 16 vCPUs (AMD EPYC), summing to 4.5 min.", "r²SCAN relaxation, 2 runs (spin-polarised, 6 steps): 25 s (20 atoms, 196 k-points) and 64 s (40 atoms, 100 k-points) on 16 vCPUs (AMD EPYC).", "r²SCAN single point with band energies (40 atoms, 196 k-points, bands at 59 k-points, spin-polarised): 73 s on 16 vCPUs (AMD EPYC).", "Together these used 2.1 vCPU-hours."]}}